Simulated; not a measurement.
{"formula": "ThSi2", "space_group": "I4_1/amd", "property": "plasma frequency and Fermi velocity", "method": {"name": "r²SCAN", "program": "The DFT code and BoltzTraP2 26.3.1", "known_error": "In our tests on 28 metals, its plasma frequencies missed the measured ones by 13% in the median and were mostly too high, most of all in the magnets Fe and FeSn, at 1.7 and 2.6 times the measured."}, "notes": ["BoltzTraP2 interpolated the bands from 387 irreducible k-points. The sums over the Fermi surface are at 300 K, without spin–orbit coupling. The plasma frequency is Drude's, unscreened. All electrons are taken to have one mean free path λ, which isn't calculated. Correlations that make electrons heavier are left out.", "The remaining notes are on the crystal's structure and ground state.", "A real form can lie above another if it is made at high pressure or temperature. DFT can also misrank two forms, as r²SCAN puts rutile above anatase, and hcp Co above bcc."], "caution": "The crystal's structure or ground state is in some doubt; see the notes after the results.", "values": {"plasma_frequency_eV": 5.83, "rms_fermi_velocity_1e5_m_per_s": 6.4, "resistivity_times_mean_free_path_1e-16_ohm_m2": 9.96, "lowest_plasma_frequency_eV": 5.48, "highest_plasma_frequency_eV": 6.47, "resistivity_times_mean_free_path_along_best_axis_1e-16_ohm_m2": 8.16, "resistivity_times_mean_free_path_along_worst_axis_1e-16_ohm_m2": 11.2}, "structure": {"origin_choice": 2, "cell": {"a": 4.132, "c": 14.425}, "sites": [["Th", "4a", 0, 0.75, 0.125], ["Si", "8e", 0, 0.25, 0.2917]], "relaxed_in": "r²SCAN", "starting_structure": "a measured one from the Crystallography Open Database"}, "ground_state": {"method": "r²SCAN", "program": "dft", "energy_above_hull_meV_per_atom": 14, "magnetic_order": "none"}, "notes_on_the_results": {"notes": ["The plasma frequency is 5.48 eV in the ab plane and 6.47 along c, with a root mean square of 5.83. On their own k-mesh, these sums have 0.65 states per eV and atom at the Fermi level.", "The resistivity times λ is 11.2 × 10⁻¹⁶ Ω m² in the ab plane and 8.16 along c, with a harmonic mean of 9.96.", "The remaining notes are on the crystal's structure and ground state.", "The crystal lies 14 meV per atom above another structure of this formula, a measured one (COD 2310354) in space group P6/mmm."]}, "run_times": {"this_property": ["r²SCAN single point with band energies, 2 runs (6 atoms, 400 k-points): 11 s (bands at 65 k-points) and 15 s (bands at 161 k-points) on 4 vCPUs (AMD EPYC).", "r²SCAN single point with band energies, 3 runs (6 atoms, 400 k-points): from 9 s (bands at 320 k-points) to 12 s (bands at 387 k-points) on 16 vCPUs (AMD EPYC), summing to 32 s.", "BoltzTraP2, band interpolation and Boltzmann transport, 3 runs (6 atoms, 6 bands): from 10 s (65 irreducible k-points) to 12 s (387 irreducible k-points) on 4 vCPUs (AMD EPYC), summing to 33 s.", "Together these used 12 vCPU-minutes."]}}